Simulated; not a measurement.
{"formula": "Tl2V8O21", "space_group": "C2/m", "property": "refractive index and optical absorption", "method": {"name": "r²SCAN by independent particles, moved to HSE06's gap, without excitons, local fields, phonons or spin–orbit coupling", "program": "dft", "known_error": "In our tests on 54 crystals with direct gaps over 1.2 eV, it missed the refractive index measured below the gap by 3% on average, while Abbe numbers were about a quarter too high, and absorption near the edge was often only half the measured."}, "notes": ["If p, d or f levels of Tl form a band edge, spin–orbit coupling mixes them, which can brighten a weak or forbidden transition, though not one that parity forbids, and can shrink the spread between polarisations.", "The onsets share the error of HSE06's gap. In our tests on 25 oxides of early transition metals to which it gave 2 to 4 eV, HSE06 missed the measured gap, mostly an edge of absorption, by 0.4 eV on average, and was usually too wide.", "Coordinates of k are in the reciprocal axes of the conventional cell.", "The remaining notes are on the crystal's structure and ground state.", "The gap in r²SCAN is typically 20 to 30% too narrow, by our tests."], "values": {"refractive_index_at_long_wavelengths": 2.37, "electronic_permittivity": 5.63, "refractive_index_at_589_nm": 2.55, "refractive_index_at_589_nm_by_polarisation": {"at 13° from a": 2.44, "at 13° from c": 2.51, "along b": 2.69}, "birefringence_at_long_wavelengths": 0.127, "birefringence_at_589_nm": 0.25, "abbe_number": null, "onset_of_direct_absorption_at_1_per_μm_eV": 2.57, "onset_above_band_gap_eV": 0.37, "onset_of_direct_absorption_at_10_per_μm_eV": 3.03, "direct_absorption_at_589_nm_per_μm": 0, "efficiency_of_an_ideal_solar_cell_0.5_μm_thick_by_direct_absorption_percent": 8.4}, "structure": {"cell": {"a": 15.276, "b": 3.547, "c": 14.994, "beta": 90.26}, "sites": [["Tl", "4i", 0.4738, 0, 0.6869], ["V", "4i", 0.0912, 0, 0.927], ["V", "4i", 0.1702, 0, 0.5246], ["V", "4i", 0.1915, 0, 0.732], ["V", "4i", 0.3114, 0, 0.9273], ["O", "2a", 0, 0, 0], ["O", "4i", 0.0485, 0, 0.8291], ["O", "4i", 0.0951, 0, 0.45], ["O", "4i", 0.1173, 0, 0.6267], ["O", "4i", 0.1941, 0, 0.034], ["O", "4i", 0.2153, 0, 0.8601], ["O", "4i", 0.2858, 0, 0.6882], ["O", "4i", 0.2894, 0, 0.4701], ["O", "4i", 0.3358, 0, 0.2577], ["O", "4i", 0.3816, 0, 0.0472], ["O", "4i", 0.388, 0, 0.8568]], "relaxed_in": "r²SCAN", "starting_structure": "a calculated one from the Materials Project"}, "ground_state": {"method": "r²SCAN", "program": "dft", "energy_above_hull_meV_per_atom": 9, "magnetic_order": "none"}, "notes_on_the_results": {"notes": ["Every transition is moved up by 0.93 eV, which makes the least direct gap 2.56 eV, as in HSE06. The band gap in HSE06 is 2.20 eV, and without phonons nothing is absorbed between the two.", "The transition across r²SCAN's least direct gap, at the zone-boundary point k = (1, 0, −0.5), is weak: its Kane energy 2|p|²/m is 0.26 eV, as a mean over polarisations. The first transition at that point whose mean Kane energy is 1 eV or more lies 0.43 eV higher.", "Some polarisation reaches 1 per μm at 2.56 eV, and at 3.37 eV all of them do, a spread of 0.81 eV. The first polarisation lies along b and the last at 18° from c, 90° apart. In between, the strongest absorption falls back to 1.3 per μm, at 2.89 eV.", "Up to 10 eV, the mean ε₂, smoothed, has peaks of 6.4 at 4.7 eV, 6.7 at 6.6 eV and 6.9 at 7.3 eV.", "The mean index rises by 0.2343 from 656 to 486 nm, for an Abbe number of 6.6, which doesn't count, since the crystal absorbs at or near those wavelengths.", "Sunlight (AM1.5G) offers 10.6 mA/cm² above the band gap of 2.20 eV, of which a film 500 nm thick on a mirror, with no reflection at its front, absorbs 4.8 by direct transitions. With only the radiative loss of a perfect absorber with that gap, a film's efficiency would be 8.4%. With so indirect a gap a real film also absorbs with a phonon's help, as silicon does, and could be far more efficient."]}, "run_times": {"this_property": ["HSE06 single point with band energies (31 atoms, 40 k-points, bands at 5 k-points): 57 s on 32 vCPUs (AMD EPYC).", "r²SCAN single point with independent-particle optics (31 atoms, 40 k-points, 129 empty bands): 18 min on 4 vCPUs (AMD EPYC).", "r²SCAN single point with independent-particle optics (31 atoms, 40 k-points, 1 k-point for the optics, 84 empty bands): 23 s on 16 vCPUs (AMD EPYC).", "Together these used 1.8 vCPU-hours."]}}